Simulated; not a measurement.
{"material": "amorphous As₂₄Se₃₉Te₃₇", "nominal_atomic_percent": {"As": 24.0, "Se": 39.0, "Te": 37.0}, "how_its_cells_were_made": "A learned potential (a NEP) cooled 6 melts of about 100 atoms (starting temperature 1200 K) at 0.7 K/ps, under 0.3 GPa, and another, PET-MAD, annealed them. VASP, in r²SCAN+rVV10 without spin, then relaxed each glass's atoms and volume at 0 K. The melts were cooled under a load, which was chosen to bring six trial glasses near their measured densities. So fast a quench leaves more disorder than a real glass has, and the composition may really crystallise or unmix.", "cell": "Number 3 of 6. One cell's values scatter about the glass's.", "atoms_in_the_cell": {"As": 24, "Se": 39, "Te": 37}, "structure": {"method": "A learned potential's quench, last relaxed in r²SCAN+rVV10 by our DFT code.", "cubic_cell_side_angstrom": 14.854, "positions_angstrom": {"As": [[6.35, 10.89, 7.64], [13.57, 8.72, 4.5], [1.61, 8.91, 12.06], [2.72, 8.69, 5.45], [13.56, 4.14, 10.75], [13.81, 11.29, 10.78], [12.29, 11.88, 3.1], [5.48, 1.38, 2.29], [5.5, 4.57, 11.32], [12.45, 9.19, 7.91], [0.42, 13.65, 8.57], [7.47, 13.15, 3.2], [6.59, 14.84, 10.26], [2.57, 6.74, 14.66], [2.06, 3.8, 12.47], [14.05, 7.38, 1.19], [3.5, 5.15, 7.44], [1.49, 1.68, 7.26], [11.37, 0.44, 0.72], [9.39, 2.88, 2.08], [0.72, 10.48, 7.56], [6.19, 7.27, 8.71], [6.32, 3.11, 5.95], [13.54, 11.96, 14.6]], "Se": [[9.53, 13.96, 4.05], [11.16, 14.3, 7.44], [13.33, 11.09, 6.73], [8.8, 0.72, 1.25], [5.65, 10.18, 0.82], [2.11, 11.1, 5.71], [14.62, 12.24, 2.65], [5.43, 6.33, 6.56], [13.95, 13.7, 10.55], [12.05, 7.67, 6.06], [0.9, 8.12, 6.96], [11.52, 2.91, 0.96], [3.68, 3.03, 10.82], [11.84, 6.44, 0.98], [0.45, 5.59, 0.16], [14.2, 8.09, 11.84], [14.16, 0.58, 7.4], [7.25, 0.92, 6.25], [7.73, 10.94, 4.3], [0.9, 3.78, 8.4], [2.19, 8.95, 3.09], [4.36, 2.86, 7.4], [6.61, 0.75, 12.57], [13.86, 6.53, 3.45], [12.02, 9.51, 2.81], [4.87, 9.33, 8.69], [8.57, 13.44, 10.1], [2.3, 0.28, 9.05], [12.3, 11.23, 12.64], [0.26, 2.46, 11.7], [12.42, 4.15, 12.88], [5.44, 3.36, 3.71], [11.38, 12.16, 0.83], [4.54, 6.58, 10.3], [4.98, 13.07, 10.63], [1.91, 9.04, 14.46], [5.7, 10.45, 5.33], [7.05, 7.37, 3.1], [1.16, 11.28, 11.76]], "Te": [[10.58, 3.48, 5.29], [3.02, 0.36, 2.45], [8.06, 7.92, 11.75], [7.91, 6.93, 0.76], [2.68, 12.68, 14.41], [8.13, 10.62, 0.68], [9.95, 0.67, 9.49], [8.97, 1.71, 12.46], [5.68, 14.34, 4.86], [6.82, 10.39, 11.52], [11.08, 6.27, 13.41], [14.42, 4.49, 6.36], [14.65, 13.9, 4.69], [4.57, 12.81, 8.1], [9.21, 7.64, 4.5], [4.44, 12.3, 1.66], [10.56, 8.61, 10.82], [3.64, 7.03, 2.16], [9.51, 4.25, 10.74], [10.05, 10.09, 8.45], [9.52, 12.72, 6.37], [2.33, 2.08, 14.59], [11.52, 0.2, 12.98], [2.18, 5.53, 5.19], [4.94, 3.2, 0.28], [7.87, 4.19, 0.28], [12.93, 1.02, 3.92], [0.28, 6.22, 10.32], [3.28, 14.84, 12.88], [8.42, 11.96, 13.11], [8.66, 5.32, 5.88], [7.11, 3.78, 9.42], [11.11, 5.94, 9.07], [11.94, 3.5, 7.76], [14.5, 2.87, 2.48], [2.1, 2.77, 3.66], [14.03, 14.55, 14.32]]}}, "density": {"method": "The volume that VASP's r²SCAN+rVV10 gave after the learned potential's quench.", "known_error": "It was about 4% under the measured density in 32 chalcogenide glasses and films.", "g_per_cm3": 4.86}, "thermal_conductivity": {"method": "Calculated by the harmonic theory of Allen and Feldman, in r²SCAN+rVV10 without spin, by our plane-wave PAW DFT code. That relaxed the cell's atoms again at its volume, to 0.003 eV/Å, and found its force constants by perturbation theory, at 300 eV and Γ. They were interpolated to 4×4×4 wavevectors, with the long-ranged forces of the Born charges. A mode's diffusivity sums its couplings to the others by the heat flux, and we gave that sum's delta function a Gaussian's standard deviation of 0.31 meV, which is four spacings of the lower half of the modes. The modes have Bose–Einstein statistics, and the structure is frozen at every temperature. Anharmonicity, the long free paths of sound waves, any electrons' heat and a film's interfaces are left out.", "known_error": "It usually reads low, and it failed its check on changes. For about 35 chalcogenide glasses and films at room temperature, it gave a median of about 0.75 of the measured value, and 0.6 to 1.15 for eight in ten. Most bulk selenides read about 0.7, as did Ge₂Sb₂Te₅, the best-measured film, while one laboratory's films and two Te-rich glasses mostly read high. It followed the changes among bulk Ge–Ga–Se glasses, but among like tellurides it did worse than assuming none. Other temperatures are unchecked, and many such glasses soften or crystallise below 600 K.", "at_300_k_w_per_m_k": 0.135, "along_x_y_and_z_at_300_k_w_per_m_k": [0.113, 0.156, 0.136], "by_temperature_w_per_m_k": {"100 K": 0.127, "150 K": 0.132, "200 K": 0.134, "250 K": 0.135, "300 K": 0.135, "400 K": 0.136, "500 K": 0.136, "600 K": 0.136}}, "dielectric_response": {"method": "Perturbation theory in r²SCAN+rVV10 by our DFT code, on one shifted k-point, with the ions' part from the harmonic modes at Γ. One soft mode can dominate that part in a cell.", "known_error": "These weren't checked against measurements, and defect levels in a quenched cell's gap can inflate them. In 99 chalcogenide cells the electronic constant was a median 6% above that of a method in VASP, and the static one 9%. In this cell, the program warned that the k-points may be too few for this response.", "electronic_dielectric_constant": 12.0, "static_dielectric_constant": 23.3, "mean_born_charges_e": {"As": 1.88, "Se": -1.26, "Te": 0.12}}, "run_times": ["r²SCAN+rVV10 relaxation, perturbation theory with a field and Allen–Feldman sums in our DFT code (100 atoms): 3,277 s on 16 vCPUs (AMD EPYC)."]}